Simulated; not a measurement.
{"material": "amorphous La₂O₃", "defect": "interstitial Ca", "method": "These results are calculated by density functional theory, in the hybrid HSE06 unless a key names another functional. The film is modelled by 6 periodic cells, with no surface, which were chosen from 9 for a low energy and a wide gap. First the learned potential PET-MAD-S 1.6 quenched them from the melt at about 400 K/ps, with springs to keep hot anions from pairing. r²SCAN then aged each by keeping whichever of over 100 local disturbances lowered it, and r²SCAN+rVV10 relaxed it to zero stress. Plain r²SCAN then relaxed its atoms once more. Each site is a random hollow of a cell. The film only relaxes about the defect, and isn't melted or annealed with it, so an impurity that was there during growth may be bonded otherwise. The search can move the defect by a bond or more, and to another place at each charge. Our plane-wave PAW DFT code relaxed each charge at fixed volume and spin, first in r²SCAN (500 eV) from distorted starts and from the neighbouring charges' structures, and then in HSE06 (450 eV) from the best of those, at Γ. Spin–orbit coupling and zero-point motion are left out. Charged cells have Kumagai and Oba's correction, and vertical levels that of Gake et al., both in our own code, with the film's dielectric constants from perturbation theory in r²SCAN, at Γ in one to three of its cells.", "known_error": "In our tests, mostly on vacancies, H and main-group guests in oxides and nitrides, a site's thermodynamic level in HSE06 moved by 0.05 eV in VASP at the same structures (root mean square), by 0.2 in a cell four times as large, and by 0.2 with 60% more starts, which moved a mean of six sites by 0.1. Most hardly moved, and a few by 1 eV or more. Those starts moved HSE06's vertical levels by 0.4 eV, and formation energies in both HSE06 and r²SCAN by 0.2, apart from two sites in Si₃N₄. Where we compared them, HSE06's gaps of such cells lay from about 1.5 eV under measured ones (SiO₂ and AlN) to about 1 over (Nb₂O₅), so whether a level near an edge is in a real film's gap isn't settled.", "check_against_measurements": "In HSE06, eleven vertical levels in amorphous oxides were 0.9 eV from measured absorption, photoemission and detrapping energies (root mean square), which misses our bar of 0.6, though an absorption also has the attraction that these leave out. The error in a change was 1.2 eV, against 2.1 for predicting none. HSE06's thermodynamic levels in two silicate glasses failed against redox potentials in melts: under 80% of pairs were in order, and changes were worse than predicting none. A melt compensates each charge and these cells don't, and the errors follow the defect's charge, by about 1 eV for each unit.", "definitions": "A level is the Fermi level at which two relaxed charges are equal in energy, whatever barrier lies between them. A vertical level keeps the atoms of its first charge, and has no attraction between electron and hole. Each method's edges are its own highest filled and lowest empty levels of the same cell with nothing added. They can be tail states, and they and the film's own traps can lie on the miscoordinated atoms that a fast quench leaves. U is the level at which a charge gains an electron less that at which it loses one. It is given only at sites where every carrier is on or beside the defect, and the spin on the Ca changes in both steps with no bond between anions made or broken, so its mean needn't be the difference of the mean levels. A carrier counts as spread if under about half of it lies in a sphere of 15 atoms' volume. So small a cell can't hold a shallow, hydrogen-like state. A state with no unpaired electron is spin-restricted. Each method has its own state of each charge, which is the lowest that it found, except that one with a spread carrier has to be 0.7 eV lower to count, and one with a carrier trapped elsewhere 0.5 eV. Charges that weren't tried can be lower, as the film itself can trap further carriers. A bond is any contact within 0.45 Å of the covalent radii's sum that no third atom bridges at over 80°. Formation energies have the Fermi level at the method's own valence edge, and exchange atoms with fcc Ca. They leave out what the glass itself gained, where undoing the defect shows a gain. If the Ca held all the change, its formal valence would be the charge. An atom's spin or share is that in its Voronoi cell.", "charges_tried": ["+2", "+1", "0"], "site": "5 of 6", "place_angstrom": [0.76, 1.42, 3.47], "the_host_cells_atoms_by_number_of_bonds_in_r2scan": {"La": {"5": 8, "6": 17, "7": 15, "8": 2}, "O": {"3": 3, "4": 47, "5": 12, "6": 1}}, "structure_before_relaxing_made_from_the_r2scan_host": {"lattice_angstrom": [[12.421, 0.421, 0.186], [0.425, 12.312, 0.241], [0.185, 0.238, 12.143]], "positions_angstrom": {"La1": [4.16, 7.69, 5.84], "La2": [9.65, 11.9, 9.86], "La3": [10.95, 7.91, 4.19], "La4": [7.41, 8.99, 4.88], "La5": [1.46, 9.87, 4.12], "La6": [0.98, 8.54, 7.6], "La7": [1.62, 6.64, 2.17], "La8": [3.49, 9.17, 10.96], "La9": [10.35, 8.55, 9.67], "La10": [2.48, 11.75, 0.96], "La11": [3.89, 10.97, 7.68], "La12": [0.43, 1.17, 6.45], "La13": [2.88, 1.97, 9.9], "La14": [11.09, 0.85, 3.43], "La15": [5.96, 11.67, 10.76], "La16": [8.38, 11.49, 2.75], "La17": [4.83, 6.02, 12.04], "La18": [8.47, 5.75, 6.68], "La19": [6.52, 2.39, 9.13], "La20": [6.88, 8.6, 8.55], "La21": [10.77, 6.17, 0.32], "La22": [4.8, 8.68, 2.32], "La23": [4.47, 5.54, 8.35], "La24": [11.04, 4.44, 4.1], "La25": [4.81, 12.5, 3.65], "La26": [1.34, 4.95, 6.2], "La27": [11.62, 10.38, 1.04], "La28": [1.58, 5.58, 10.2], "La29": [1.01, 11.6, 9.94], "La30": [7.2, 2.44, 3.92], "La31": [7.65, 8.65, 12.23], "La32": [7.83, 6.08, 2.73], "La33": [10.48, 10.85, 6.29], "La34": [9.29, 2.31, 6.63], "La35": [1.57, 3.12, 1.08], "La36": [8.09, 5.39, 10.48], "La37": [11.13, 4.41, 8.86], "La38": [4.08, 2.4, 6.28], "La39": [5.24, 2.47, 0.69], "La40": [7.07, 12.0, 6.69], "La41": [11.02, 2.14, 12.18], "La42": [4.62, 4.96, 3.65], "O43": [3.0, 7.71, 3.79], "O44": [6.21, 4.19, 10.94], "O45": [0.93, 1.55, 11.61], "O46": [8.65, 6.51, 12.48], "O47": [6.22, 6.57, 7.38], "O48": [10.91, 5.13, 6.61], "O49": [0.17, 11.58, 5.33], "O50": [8.94, 6.93, 8.77], "O51": [10.26, 6.12, 2.58], "O52": [5.58, 9.43, 6.55], "O53": [8.47, 3.92, 8.38], "O54": [4.4, 3.28, 8.46], "O55": [2.92, 3.92, 11.28], "O56": [3.86, 4.99, 5.91], "O57": [12.84, 6.0, 4.26], "O58": [6.54, 7.21, 10.6], "O59": [2.16, 9.82, 9.03], "O60": [6.74, 2.1, 6.32], "O61": [6.37, 0.97, 2.03], "O62": [1.81, 2.81, 5.64], "O63": [5.86, 7.16, 4.21], "O64": [1.36, 10.24, 11.85], "O65": [5.23, 9.75, 0.22], "O66": [5.13, 9.86, 9.39], "O67": [8.86, 0.67, 4.42], "O68": [4.46, 12.48, 5.9], "O69": [12.52, 8.84, 2.68], "O70": [11.47, 10.37, 8.65], "O71": [3.43, 11.86, 10.85], "O72": [0.65, 5.27, 0.39], "O73": [5.96, 6.87, 1.39], "O74": [3.56, 6.82, 10.21], "O75": [2.58, 9.47, 6.21], "O76": [9.76, 10.01, 4.17], "O77": [1.96, 0.55, 8.1], "O78": [4.83, 2.62, 4.08], "O79": [1.05, 4.01, 8.54], "O80": [11.15, 2.11, 8.19], "O81": [6.52, 4.14, 2.39], "O82": [6.75, 11.35, 4.43], "O83": [8.04, 13.15, 10.68], "O84": [10.39, 4.28, 11.19], "O85": [0.61, 11.32, 2.32], "O86": [4.95, 1.61, 10.93], "O87": [12.11, 9.07, 5.85], "O88": [11.63, 2.87, 2.13], "O89": [8.2, 9.97, 10.22], "O90": [8.64, 4.17, 4.69], "O91": [7.45, 9.22, 2.36], "O92": [10.29, 12.47, 1.75], "O93": [10.29, 8.6, -0.15], "O94": [3.28, 4.7, 1.86], "O95": [2.38, 6.64, 7.57], "O96": [11.16, 2.42, 5.19], "O97": [3.21, 1.4, 1.52], "O98": [11.44, 12.35, 11.29], "O99": [5.79, 12.6, 8.54], "O100": [9.22, 12.53, 7.67], "O101": [3.27, 7.61, 0.82], "O102": [3.46, 10.71, 2.91], "O103": [8.82, 7.14, 4.86], "O104": [11.84, 6.82, 9.96], "O105": [8.43, 9.8, 6.94], "Ca106": [0.76, 1.42, 3.47]}}, "gap_in_hse06_ev": 4.7, "gap_in_r2scan_ev": 3.69, "levels": [{"charges": "+2/+1", "above_valence_edge_in_hse06_ev": 3.98, "below_conduction_edge_in_hse06_ev": 0.72, "above_valence_edge_in_r2scan_ev": 3.21}, {"charges": "+1/0", "above_valence_edge_in_hse06_ev": 4.36, "below_conduction_edge_in_hse06_ev": 0.34, "above_valence_edge_in_r2scan_ev": 3.55}], "u_by_charge_in_hse06_ev": {"+1": 0.38}, "states_in_hse06": [{"charge": "+2", "unpaired_electrons": 0, "lowest_of_the_charges_tried_at_fermi_levels": "below 3.98 eV", "formation_energy_in_r2scan_ev": -6.3, "correction_included_in_hse06_ev": 0.48, "bonds_of_the_added_Ca": "O at 2.23, O at 2.30, O at 2.31, O at 2.35, O at 2.42 Å", "unpaired_electrons_tried_in_either_method": [0], "starts": {"HSE06": 1, "r²SCAN": 12}, "largest_force_ev_per_angstrom": 0.035, "relaxed_positions_of_atoms_that_moved_over_0.15_angstrom": {"La2": [9.44, 11.97, 9.71], "La11": [3.77, 10.84, 7.61], "La15": [5.87, 11.6, 10.93], "La19": [6.71, 2.49, 9.49], "La25": [4.86, 12.37, 3.83], "La28": [1.6, 5.69, 10.06], "La35": [1.08, 3.03, 0.6], "La38": [4.25, 2.48, 6.3], "La39": [4.98, 2.56, 0.9], "La41": [10.52, 1.9, 11.88], "La42": [4.72, 5.2, 3.61], "O43": [3.05, 7.5, 3.77], "O44": [6.25, 4.24, 11.15], "O45": [0.79, 1.43, 11.37], "O48": [11.21, 5.26, 6.45], "O53": [8.54, 4.02, 8.28], "O54": [4.58, 3.18, 8.51], "O55": [2.79, 3.86, 11.09], "O57": [13.34, 5.25, 3.96], "O61": [6.15, 0.91, 2.08], "O62": [1.93, 2.66, 5.6], "O66": [5.09, 10.02, 9.38], "O67": [8.82, 0.81, 4.1], "O68": [4.73, 12.49, 6.17], "O70": [11.38, 10.33, 8.53], "O72": [0.64, 5.34, 0.2], "O78": [4.57, 2.6, 3.96], "O80": [11.18, 2.26, 8.1], "O83": [9.05, 13.94, 10.88], "O84": [10.5, 4.59, 11.06], "O86": [5.08, 1.61, 11.07], "O89": [8.17, 10.02, 10.39], "O92": [10.28, 12.34, 1.63], "O94": [3.37, 4.55, 1.87], "O97": [2.77, 1.55, 1.7], "O98": [11.33, 12.14, 11.15], "O99": [7.03, 12.56, 9.12], "O100": [9.41, 12.54, 7.45], "O104": [12.18, 7.31, 9.48], "Ca106": [2.37, 3.01, 3.45]}}, {"charge": "+1", "unpaired_electrons": 1, "carriers": "on or beside the defect", "lowest_of_the_charges_tried_at_fermi_levels": "above 3.98 eV and below 4.36 eV", "formation_energy_in_r2scan_ev": -3.09, "correction_included_in_hse06_ev": 0.19, "bonds_of_the_added_Ca": "O at 2.25, O at 2.30, O at 2.38, O at 2.40, O at 2.57 Å", "atoms_with_most_spin": [{"atom": "Ca106", "spin": 0.21}, {"atom": "La25", "spin": 0.11, "from_the_added_atom_angstrom": 3.5, "bonds": "O at 2.31, O at 2.35, O at 2.37, O at 2.48, O at 2.59, O at 3.00 Å"}, {"atom": "La12", "spin": 0.1, "from_the_added_atom_angstrom": 3.8, "bonds": "O at 2.33, O at 2.35, O at 2.37, O at 2.39, O at 2.45 Å"}], "other_minima": [{"uncorrected_energy_over_this_in_hse06_ev": 0.2, "unpaired_electrons": 1}], "unpaired_electrons_tried_in_either_method": [1], "starts": {"HSE06": 2, "r²SCAN": 21}, "largest_force_ev_per_angstrom": 0.045, "relaxed_positions_of_atoms_that_moved_over_0.15_angstrom": {"La2": [9.46, 12.0, 9.73], "La3": [10.83, 8.01, 4.14], "La11": [3.77, 10.85, 7.6], "La12": [0.48, 1.08, 6.33], "La15": [5.88, 11.61, 10.93], "La19": [6.73, 2.5, 9.47], "La25": [4.81, 12.36, 3.85], "La28": [1.58, 5.74, 10.05], "La35": [1.12, 3.06, 0.6], "La38": [4.24, 2.49, 6.32], "La39": [4.99, 2.54, 0.9], "La41": [10.54, 1.93, 11.93], "La42": [4.66, 5.17, 3.61], "O43": [3.05, 7.44, 3.76], "O44": [6.24, 4.27, 11.1], "O45": [0.78, 1.47, 11.36], "O48": [11.15, 5.25, 6.45], "O49": [0.04, 11.49, 5.29], "O53": [8.59, 3.99, 8.26], "O54": [4.58, 3.19, 8.52], "O55": [2.77, 3.89, 11.07], "O57": [13.32, 5.2, 3.94], "O61": [6.15, 0.92, 2.11], "O62": [1.94, 2.78, 5.71], "O65": [5.23, 9.59, 0.2], "O66": [5.09, 10.04, 9.37], "O67": [8.83, 0.81, 4.14], "O68": [4.78, 12.5, 6.21], "O70": [11.36, 10.34, 8.54], "O71": [3.49, 11.92, 10.98], "O72": [0.63, 5.36, 0.2], "O78": [4.55, 2.6, 3.98], "O79": [1.05, 4.14, 8.42], "O80": [11.24, 2.18, 8.04], "O83": [9.07, 13.98, 10.87], "O84": [10.5, 4.6, 11.02], "O85": [0.54, 11.19, 2.3], "O86": [5.12, 1.61, 11.04], "O88": [11.44, 2.88, 1.99], "O89": [8.17, 10.04, 10.4], "O92": [10.26, 12.33, 1.64], "O94": [3.35, 4.55, 1.84], "O97": [2.87, 1.59, 1.54], "O98": [11.34, 12.16, 11.16], "O99": [7.04, 12.57, 9.13], "O100": [9.41, 12.53, 7.46], "O104": [12.22, 7.43, 9.5], "Ca106": [2.31, 2.88, 3.49]}}, {"charge": "0", "unpaired_electrons": 0, "carriers": "on or beside the defect", "lowest_of_the_charges_tried_at_fermi_levels": "above 4.36 eV", "formation_energy_in_r2scan_ev": 0.46, "bonds_of_the_added_Ca": "O at 2.25, O at 2.32, O at 2.43, O at 2.50, O at 2.58 Å", "other_minima": [{"uncorrected_energy_over_this_in_hse06_ev": -0.28, "unpaired_electrons": 2, "carriers": "some trapped elsewhere in the film"}], "unpaired_electrons_tried_in_either_method": [0, 2], "starts": {"HSE06": 3, "r²SCAN": 36}, "largest_force_ev_per_angstrom": 0.036, "relaxed_positions_of_atoms_that_moved_over_0.15_angstrom": {"La2": [9.46, 11.99, 9.74], "La10": [2.37, 11.83, 1.12], "La11": [3.77, 10.86, 7.6], "La12": [0.5, 1.07, 6.28], "La14": [11.14, 0.87, 3.28], "La15": [5.88, 11.6, 10.93], "La19": [6.74, 2.49, 9.41], "La25": [4.8, 12.37, 3.83], "La28": [1.58, 5.72, 10.08], "La35": [1.1, 3.03, 0.64], "La37": [11.18, 4.32, 8.73], "La38": [4.23, 2.48, 6.32], "La39": [5.06, 2.54, 0.87], "La41": [10.52, 1.96, 11.95], "La42": [4.66, 5.16, 3.62], "O43": [3.06, 7.44, 3.76], "O45": [0.76, 1.47, 11.39], "O48": [11.15, 5.23, 6.45], "O49": [0.02, 11.48, 5.3], "O53": [8.6, 3.99, 8.26], "O54": [4.57, 3.2, 8.52], "O55": [2.76, 3.88, 11.09], "O57": [13.32, 5.22, 3.94], "O61": [6.2, 0.92, 2.12], "O62": [1.95, 2.81, 5.71], "O65": [5.25, 9.57, 0.19], "O66": [5.08, 10.04, 9.38], "O67": [8.82, 0.78, 4.18], "O68": [4.8, 12.5, 6.21], "O69": [12.48, 8.67, 2.63], "O70": [11.34, 10.32, 8.54], "O71": [3.5, 11.94, 11.0], "O72": [0.62, 5.32, 0.23], "O78": [4.58, 2.6, 4.0], "O79": [1.06, 4.16, 8.43], "O80": [11.26, 2.15, 8.03], "O83": [9.05, 13.98, 10.86], "O84": [10.49, 4.61, 11.0], "O85": [0.5, 11.12, 2.31], "O86": [5.16, 1.61, 11.0], "O88": [11.26, 2.9, 1.88], "O89": [8.17, 10.03, 10.4], "O92": [10.25, 12.31, 1.64], "O94": [3.36, 4.56, 1.84], "O97": [3.02, 1.58, 1.45], "O98": [11.34, 12.15, 11.16], "O99": [7.03, 12.54, 9.11], "O100": [9.41, 12.52, 7.48], "O104": [12.24, 7.45, 9.52], "Ca106": [2.34, 2.86, 3.49]}}]}